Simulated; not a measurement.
{"formula": "C10H21ClCuN3Si", "space_group": "P-1", "property": "band gap", "method": {"name": "HSE06, without phonons or spin–orbit coupling, but for the values that name the coupling", "program": "dft", "known_error": "In our tests on crystals of molecules or rare-gas atoms, HSE06's gap was 2 to 4.6 eV narrower than our G₀W₀'s and 3.8 narrower than one measured band gap, though 0.3 above one edge of absorption."}, "notes": ["Coordinates of k are in the reciprocal axes of the conventional cell.", "The remaining notes are on the crystal's structure and ground state.", "r²SCAN binds monovalent Cu in halides too weakly against divalent Cu and the metal, by 0.3 to 0.5 eV for each Cu atom in our tests against measurement. So it makes the real CuCl, CuBr and CuI unstable, and halides with less Cu too stable."], "structure": {"cell": {"a": 7.592, "b": 9.474, "c": 10.372, "alpha": 110.89, "beta": 96.8, "gamma": 106.54}, "sites": [["N", "2i", 0.0431, 0.3077, 0.1387], ["N", "2i", 0.1601, 0.543, 0.8423], ["N", "2i", 0.1587, 0.5852, 0.278], ["H", "2i", 0.0291, 0.1908, 0.4009], ["H", "2i", 0.0233, 0.8934, 0.0502], ["H", "2i", 0.1015, 0.4032, 0.4924], ["H", "2i", 0.138, 0.9406, 0.3327], ["H", "2i", 0.1521, 0.9251, 0.925], ["H", "2i", 0.182, 0.2895, 0.5739], ["H", "2i", 0.1884, 0.1954, 0.2295], ["H", "2i", 0.2084, 0.7466, 0.1117], ["H", "2i", 0.2668, 0.2356, 0.0883], ["H", "2i", 0.2708, 0.0383, 0.5125], ["H", "2i", 0.2853, 0.655, 0.6128], ["H", "2i", 0.3495, 0.5585, 0.1472], ["H", "2i", 0.3756, 0.9507, 0.3755], ["H", "2i", 0.3697, 0.7552, 0.8575], ["H", "2i", 0.3617, 0.8673, 0.6774], ["H", "2i", 0.3743, 0.9186, 0.1081], ["H", "2i", 0.3671, 0.4643, 0.3997], ["H", "2i", 0.4354, 0.6677, 0.9707], ["H", "2i", 0.4542, 0.6954, 0.3251], ["H", "2i", 0.48, 0.7612, 0.5644], ["H", "2i", 0.5134, 0.4352, 0.2798], ["Cu", "2i", 0.1967, 0.3525, 0.8246], ["Si", "2i", 0.1641, 0.7458, 0.4358], ["C", "2i", 0.0089, 0.4474, 0.1909], ["C", "2i", 0.0612, 0.2898, 0.5057], ["C", "2i", 0.0977, 0.8404, 0.9728], ["C", "2i", 0.2203, 0.2863, 0.1851], ["C", "2i", 0.2442, 0.9366, 0.4108], ["C", "2i", 0.257, 0.8059, 0.0425], ["C", "2i", 0.3187, 0.6951, 0.926], ["C", "2i", 0.3448, 0.5788, 0.2576], ["C", "2i", 0.3411, 0.7568, 0.5846], ["C", "2i", 0.3745, 0.4424, 0.2901], ["Cl", "2i", 0.2514, 0.1419, 0.8016]], "relaxed_in": "r²SCAN+rVV10", "starting_structure": "a measured one from the Crystallography Open Database"}, "values": {"band_gap_eV": 5.04, "gap_type": "indirect", "valence_top_at": "zone-boundary point k = (0.5, −0.5, 0.5)", "conduction_bottom_at": "zone-boundary point k = (0.5, 0, 0)", "least_direct_gap_eV": 5.11, "least_direct_gap_at": "zone-boundary point k = (0.5, 0, 0)", "band_gap_with_spin_orbit_eV": 5.02}, "ground_state": {"method": "r²SCAN+rVV10", "program": "dft", "energy_above_hull_meV_per_atom": 157, "band_gap_eV": 3.74, "magnetic_order": "none"}, "notes_on_the_results": {"notes": ["The gap with spin–orbit coupling is HSE06's, less the 0.02 eV that the coupling takes from the gap in r²SCAN on this structure.", "The remaining notes are on the crystal's structure and ground state.", "Its volume ends 7% smaller than in the measured structure from which it began. The calculation leaves out thermal and zero-point expansion."]}, "run_times": {"this_property": ["HSE06 single point with band energies (74 atoms, 12 k-points, bands at 6 k-points): 33 s on 32 vCPUs (Intel Xeon).", "r²SCAN single point, 2 runs (74 atoms): 10 s (18 k-points) and 64 s (60 k-points) on 16 vCPUs.", "r²SCAN single point with band energies, 3 runs (74 atoms, 18 k-points): from 14 s (bands at 45 k-points) to 77 s (bands at 78 k-points) on 16 vCPUs, summing to 2.0 min.", "r²SCAN+SOC single point with band energies (74 atoms, 18 k-points, with a search for the band edges over many further k-points): 28 s on 16 vCPUs (Intel Xeon).", "Together these used 77 vCPU-minutes.", "Of these, the runs added for a study of the band edges with spin–orbit coupling (methods run: r²SCAN, r²SCAN+SOC) used 59 vCPU-minutes.", "A calculation may also rest on runs that weren't added for it."]}}